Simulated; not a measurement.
{"formula": "CuInO2", "space_group": "R-3m", "property": "formation and cohesive energy", "units": {"formation energy": "eV per atom", "cohesive energy": "eV per atom"}, "notes": ["The measured volume is a single paper's, mostly at room temperature, and other papers' can differ from it by 1 or 2%.", "These energies are for 0 K, without zero-point motion, and without spin–orbit coupling unless their method names it.", "The starting structure is a measured one from the Crystallography Open Database, with 4 atoms in the primitive cell.", "A method without structure_from relaxed the crystal itself. Its time sums all of its runs on this crystal, with any search of magnetic orders. A method with structure_from starts from that ground state, whose runs its time leaves out, and so does one with relaxed_again_from, which then relaxes the crystal by its own method. Runs on elements and free atoms, which many crystals share, are mostly left out too. Machines differ, so like runs' times can differ severalfold. K-points are counted before symmetry."], "calculated": {"the local density approximation": [{"method": "LDA", "program": "our DFT code", "notes": ["Its PAW files were made for PBE, and in tests two programs' LDA formation energies typically differed by 0.01 eV per atom, and by 0.02 in oxides."], "values": {"formation energy": -1.341}, "vCPU_hours": 0.041, "longest_run": "Our DFT code, LDA relaxation (4 atoms, 432 k-points, 5 steps): 9 s on 4 vCPUs (Intel Xeon)"}], "GGAs": [{"method": "BLYP", "program": "our DFT code", "values": {"formation energy": -1.199}, "vCPU_hours": 0.057, "longest_run": "Our DFT code, BLYP relaxation (4 atoms, 432 k-points, 8 steps): 21 s on 4 vCPUs (Intel Xeon)"}, {"method": "PBE", "program": "our DFT code", "values": {"formation energy": -1.114}, "vCPU_hours": 0.046, "longest_run": "Our DFT code, PBE relaxation (4 atoms, 432 k-points, 6 steps): 12 s on 4 vCPUs (Intel Xeon)"}, {"method": "PBEsol", "program": "our DFT code", "values": {"formation energy": -1.155}, "vCPU_hours": 0.051, "longest_run": "Our DFT code, PBEsol relaxation (4 atoms, 432 k-points, 5 steps): 15 s on 4 vCPUs (Intel Xeon)"}, {"method": "revPBE", "program": "our DFT code", "values": {"formation energy": -1.008}, "vCPU_hours": 0.047, "longest_run": "Our DFT code, revPBE relaxation (4 atoms, 432 k-points, 8 steps): 16 s on 4 vCPUs (Intel Xeon)"}, {"method": "RPBE", "program": "our DFT code", "values": {"formation energy": -1.005}, "vCPU_hours": 0.053, "longest_run": "Our DFT code, RPBE relaxation (4 atoms, 432 k-points, 8 steps): 15 s on 4 vCPUs (Intel Xeon)"}], "GGAs with dispersion forces": [{"method": "BEEF-vdW", "program": "VASP 6.6.1", "values": {"formation energy": -1.156}}, {"method": "optB86b-vdW", "program": "VASP 6.6.1", "values": {"formation energy": -1.244}}, {"method": "optB88-vdW", "program": "VASP 6.6.1", "values": {"formation energy": -1.306}}, {"method": "PBE+D3", "program": "our DFT code", "values": {"formation energy": -1.111}, "vCPU_hours": 0.046, "longest_run": "Our DFT code, PBE+D3 relaxation (4 atoms, 432 k-points, 5 steps): 13 s on 4 vCPUs (Intel Xeon)"}, {"method": "rev-vdW-DF2", "program": "VASP 6.6.1", "values": {"formation energy": -1.241}}, {"method": "revPBE+D3", "program": "our DFT code", "values": {"formation energy": -1.003}, "vCPU_hours": 0.042, "longest_run": "Our DFT code, revPBE+D3 relaxation (4 atoms, 432 k-points, 5 steps): 7 s on 4 vCPUs (Intel Xeon)"}, {"method": "rVV10", "program": "VASP 6.6.1", "values": {"formation energy": -1.266}}, {"method": "vdW-DF-cx", "program": "VASP 6.6.1", "values": {"formation energy": -1.191}}, {"method": "vdW-DF2", "program": "VASP 6.6.1", "values": {"formation energy": -1.352}}, {"method": "vdW-DF3-opt2", "program": "VASP 6.6.1", "values": {"formation energy": -1.267}}], "meta-GGAs": [{"method": "LAK", "program": "VASP 6.6.1", "values": {"formation energy": -1.482}}, {"method": "MS2", "program": "VASP 6.6.1", "values": {"formation energy": -1.148}}, {"method": "revTPSS", "program": "VASP 6.6.1", "notes": ["In our tests this functional took one or more elements, which it isn't run on, to energies that seem too low by over 0.1 eV per atom. A compound could do the same."], "values": {"formation energy": -1.083}}, {"method": "r²SCAN", "program": "our DFT code", "values": {"formation energy": -1.329, "cohesive energy": 4.32}, "vCPU_hours": 0.11, "longest_run": "Our DFT code, r²SCAN relaxation (4 atoms, 432 k-points, 5 steps): 41 s on 4 vCPUs (Intel Xeon)"}, {"method": "r²SCAN+D3", "program": "our DFT code", "values": {"formation energy": -1.328}, "vCPU_hours": 0.06, "longest_run": "Our DFT code, r²SCAN+D3 relaxation (4 atoms, 432 k-points, 5 steps): 15 s on 4 vCPUs (Intel Xeon)"}, {"method": "r²SCAN+D4", "program": "our DFT code", "values": {"formation energy": -1.35}, "vCPU_hours": 0.066, "longest_run": "Our DFT code, r²SCAN+D4 single point (4 atoms, 196 k-points, spin-polarised): 16 s on 4 vCPUs (Intel Xeon)"}, {"method": "r²SCAN+rVV10", "program": "our DFT code", "values": {"formation energy": -1.359, "cohesive energy": 4.48}, "vCPU_hours": 0.083, "longest_run": "Our DFT code, r²SCAN+rVV10 single point (8 atoms, 128 k-points, spin-polarised, light settings): 21 s on 4 vCPUs (AMD EPYC)"}, {"method": "SCAN", "program": "VASP 6.6.1", "values": {"formation energy": -1.32}}], "hybrid functionals": [{"method": "B3LYP", "program": "our DFT code", "values": {"formation energy": -1.319}, "vCPU_hours": 0.96, "longest_run": "Our DFT code, B3LYP relaxation (4 atoms, 196 k-points, 6 steps): 53 s on 16 vCPUs (AMD EPYC)"}, {"method": "HSE06", "program": "our DFT code", "values": {"formation energy": -1.216}, "vCPU_hours": 1.3, "longest_run": "Our DFT code, HSE06 relaxation (4 atoms, 196 k-points, 5 steps): 2.0 min on 16 vCPUs (Intel Xeon)"}, {"method": "HSE06+D3", "program": "our DFT code", "values": {"formation energy": -1.196}, "vCPU_hours": 1.0, "longest_run": "Our DFT code, HSE06+D3 single point (4 atoms, 196 k-points, spin-polarised): 74 s on 16 vCPUs (Intel Xeon)"}, {"method": "HSEsol", "program": "our DFT code", "values": {"formation energy": -1.262}, "vCPU_hours": 0.99, "longest_run": "Our DFT code, HSEsol relaxation (4 atoms, 196 k-points, 5 steps): 69 s on 16 vCPUs (Intel Xeon)"}, {"method": "PBE0", "program": "our DFT code", "values": {"formation energy": -1.236}, "vCPU_hours": 1.1, "longest_run": "Our DFT code, PBE0 relaxation (4 atoms, 196 k-points, 5 steps): 78 s on 16 vCPUs (Intel Xeon)"}, {"method": "r²SCAN0", "program": "our DFT code", "values": {"formation energy": -1.392}, "vCPU_hours": 1.1, "longest_run": "Our DFT code, r²SCAN0 single point (4 atoms, 196 k-points, spin-polarised): 84 s on 16 vCPUs (Intel Xeon)"}, {"method": "r²SCANh", "program": "our DFT code", "values": {"formation energy": -1.355}, "vCPU_hours": 1.1, "longest_run": "Our DFT code, r²SCANh relaxation (4 atoms, 196 k-points, 4 steps): 69 s on 16 vCPUs (AMD EPYC)"}]}, "without_a_value": [{"methods": ["AM05 in VASP"], "why": "It ran, and gave no value of this that we count. Its report says: Elemental O couldn't be calculated in AM05, so there is no formation energy."}, {"methods": ["r²SCAN-L in VASP"], "why": "Our set-up doesn't run it."}, {"methods": ["OFR2 in VASP"], "why": "Our set-up doesn't run it."}], "notes_on_the_results": {"notes_on_several_methods": [{"methods": ["PBE+D3", "revPBE+D3", "rVV10", "r²SCAN+D3", "r²SCAN+D4", "HSE06+D3"], "note": "Its formation energy is from fcc Cu (space group Fm-3m), fcc In (space group Fm-3m, not its usual form) and O₂ molecules."}, {"methods": ["r²SCAN", "r²SCAN+D3", "r²SCAN+D4", "r²SCAN+rVV10"], "note": "r²SCAN binds monovalent Cu in oxides too weakly against divalent Cu and the metal."}]}}